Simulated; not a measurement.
{"formula": "Sc5AsSe4", "space_group": "Immm", "property": "plasma frequency and Fermi velocity", "method": {"name": "r²SCAN", "program": "The DFT code and BoltzTraP2 26.3.1", "known_error": "In our tests on 28 metals, its plasma frequencies missed the measured ones by 13% in the median and were mostly too high, most of all in the magnets Fe and FeSn, at 1.7 and 2.6 times the measured."}, "notes": ["BoltzTraP2 interpolated the bands from 1296 irreducible k-points. The sums over the Fermi surface are at 300 K, without spin–orbit coupling. The plasma frequency is Drude's, unscreened. All electrons are taken to have one mean free path λ, which isn't calculated. Correlations that make electrons heavier are left out."], "values": {"plasma_frequency_eV": 5.09, "rms_fermi_velocity_1e5_m_per_s": 6.1, "resistivity_times_mean_free_path_1e-16_ohm_m2": 12.2, "lowest_plasma_frequency_eV": 4.72, "highest_plasma_frequency_eV": 5.49, "resistivity_times_mean_free_path_along_best_axis_1e-16_ohm_m2": 10.6, "resistivity_times_mean_free_path_along_worst_axis_1e-16_ohm_m2": 14.1}, "structure": {"cell": {"a": 3.865, "b": 5.454, "c": 19.349}, "sites": [["Sc", "2a", 0, 0, 0], ["Sc", "4i", 0, 0, 0.2013], ["Sc", "4i", 0, 0, 0.4045], ["As", "2d", 0.5, 0, 0.5], ["Se", "4j", 0.5, 0, 0.1011], ["Se", "4j", 0.5, 0, 0.3011]], "relaxed_in": "r²SCAN", "starting_structure": "a calculated one from the Alexandria database"}, "ground_state": {"method": "r²SCAN", "program": "dft", "energy_above_hull_meV_per_atom": 20, "magnetic_order": "none"}, "notes_on_the_results": {"notes": ["The plasma frequency is 5.49 eV along b, 5.03 along c and 4.72 along a, with a root mean square of 5.09.", "The resistivity times λ is 10.6 × 10⁻¹⁶ Ω m² along b, 12.4 along c and 14.1 along a, with a harmonic mean of 12.2."]}, "run_times": {"this_property": ["r²SCAN single point with band energies, 7 runs (10 atoms, 240 k-points): from 9 s (bands at 76 k-points) to 42 s (bands at 1,296 k-points) on 16 vCPUs, summing to 2.5 min.", "BoltzTraP2, band interpolation and Boltzmann transport, 4 runs (10 atoms, 8 bands): from 7 s (76 irreducible k-points) to 20 s (1,296 irreducible k-points) on 4 vCPUs (Intel Xeon), summing to 42 s.", "Together these used 42 vCPU-minutes."]}}